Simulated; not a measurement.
{"formula": "Ba5Se4S", "space_group": "Immm", "property": "band gap", "method": {"name": "HSE06, without phonons or spin–orbit coupling, but for the values that name the coupling", "program": "dft", "known_error": "In our tests on 150 semiconductors to which it gave 1 to 4 eV, HSE06 missed the measured gap by 0.3 eV on average, and was up to about 1 eV too narrow in ionic ones."}, "notes": ["The change that spin–orbit coupling makes to the gap is from HSE06 made self-consistent with it.", "In our tests on 16 gaps under 4 eV, HSE06 with the coupling was 0.2 eV narrower than measured on average, and it can be 1 eV narrower in an ionic crystal.", "Coordinates of k are in the reciprocal axes of the conventional cell."], "structure": {"cell": {"a": 4.64, "b": 6.57, "c": 23.216}, "sites": [["Ba", "2a", 0, 0, 0], ["Ba", "4i", 0, 0, 0.2007], ["Ba", "4i", 0, 0, 0.4036], ["Se", "4j", 0.5, 0, 0.0996], ["Se", "4j", 0.5, 0, 0.3016], ["S", "2d", 0.5, 0, 0.5]], "relaxed_in": "r²SCAN+rVV10", "starting_structure": "a calculated one from the Alexandria database"}, "values": {"band_gap_eV": 2.84, "gap_type": "indirect", "valence_top_at": "Γ", "conduction_bottom_at": "zone-boundary point k = (0.5, 0, 0.5)", "least_direct_gap_eV": 2.91, "least_direct_gap_at": "zone-boundary point k = (0, 0, 1)", "band_gap_with_spin_orbit_eV": 2.7, "least_direct_gap_with_spin_orbit_eV": 2.85}, "ground_state": {"method": "r²SCAN+rVV10", "program": "dft", "energy_above_hull_meV_per_atom": 4, "band_gap_eV": 2.32, "magnetic_order": "none"}, "run_times": {"this_property": ["HSE06 single point with band energies, 2 runs (10 atoms, bands at 5 k-points): 18 s (15 k-points) and 29 s (25 k-points) on 16 vCPUs (AMD EPYC).", "r²SCAN+SOC single point with band energies (10 atoms, 15 k-points, with a search for the band edges over many further k-points): 17 s on 16 vCPUs (AMD EPYC).", "HSE06+SOC single point with band energies (10 atoms, 15 k-points, bands at 2 k-points): 97 s on 16 vCPUs (AMD EPYC).", "r²SCAN single point, 2 runs (10 atoms): 9 s (25 k-points) and 16 s (120 k-points) on 4 vCPUs (AMD EPYC).", "r²SCAN single point with band energies, 2 runs (10 atoms, 25 k-points): 10 s (bands at 13 k-points) and 20 s (bands at 59 k-points) on 4 vCPUs (AMD EPYC).", "Together these used 47 vCPU-minutes."]}}